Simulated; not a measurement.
{"formula": "MnFeP", "space_group": "Pnma", "property": "shifts of the vibrations at Γ with pressure", "method": {"name": "harmonic modes at Γ, from force constants by displacements in r²SCAN, in cells with 2% less and more volume, with the shape and atoms relaxed, in the same magnetic order", "program": "The DFT code, with our own scripts for the modes and their slopes", "known_error": "In our only test on a metal, Sb, the slope was nearly twice the measured one, while in 14 insulators without moments, half of 62 measured slopes, all under 10 cm⁻¹ per GPa, were met within 0.4."}, "notes": ["A Grüneisen parameter is −d ln ν/d ln V, and a slope is that times the frequency over the bulk modulus, both at zero pressure and 0 K.", "In our tests, two codes' Grüneisen parameters differed by up to 0.15 for lines above 170 cm⁻¹, and mostly by up to 0.4 for those from 90 to 150, and none under 90 was compared. For a line near 90 cm⁻¹ that pressure softens fast, they were −5.9 and −4.4.", "In our tests on 20 non-magnetic metals in r²SCAN, 1.5 times the k-points along each axis changed the highest line's Grüneisen parameter by 3% or less in 18, and by 10 and 14% in the other two.", "The k-points can move a metal's low modes far: in our tests a denser mesh raised one by half in one metal, and made a large imaginary one real in another.", "The remaining notes are on the crystal's structure and ground state.", "A real form can lie above another if it is made at high pressure or temperature. DFT can also misrank two forms, as r²SCAN puts rutile above anatase, and hcp Co above bcc.", "r²SCAN puts the magnetic metals Cr, Fe and Co too low in energy beside many of their compounds, so one that has been made can seem unstable, most of all where that element is among its competing phases.", "r²SCAN can give a metal moments that are too large, or that the real one lacks, and can choose the wrong order.", "r²SCAN's large moments on Mn made several metals' volumes over 5% too large in our tests."], "caution": "Some of these results are doubtful; see the notes after them.", "values": {"highest_mode_slope_cm-1_per_GPa": 3.9, "highest_mode_gruneisen_parameter": 1.63, "least_gruneisen_parameter_of_modes_from_50_cm-1": 0.76, "modes": [{"frequency_cm-1": 146, "symmetry": "Ag", "allowed_in": "Raman", "gruneisen_parameter": 2.5, "slope_cm-1_per_GPa": 2.0, "kinetic_energy_and_motion": "Mn 85%"}, {"frequency_cm-1": 162, "symmetry": "Ag", "allowed_in": "Raman", "gruneisen_parameter": 0.8, "slope_cm-1_per_GPa": 0.8, "kinetic_energy_and_motion": "Mn 59%, Fe 21%, P 20%"}, {"frequency_cm-1": 166, "symmetry": "B1u", "allowed_in": "infrared", "gruneisen_parameter": 1.3, "slope_cm-1_per_GPa": 1.2, "kinetic_energy_and_motion": "Mn 67%, Fe 18%, P 15%"}, {"frequency_cm-1": 176, "symmetry": "B2g", "allowed_in": "Raman", "gruneisen_parameter": 2.04, "slope_cm-1_per_GPa": 2.0, "kinetic_energy_and_motion": "Mn 94%"}, {"frequency_cm-1": 179, "symmetry": "Au", "allowed_in": "neither Raman nor infrared", "gruneisen_parameter": 1.7, "slope_cm-1_per_GPa": 1.7, "kinetic_energy_and_motion": "Fe 52%, Mn 34%"}, {"frequency_cm-1": 180, "symmetry": "B1g", "allowed_in": "Raman", "gruneisen_parameter": 1.12, "slope_cm-1_per_GPa": 1.1, "kinetic_energy_and_motion": "Mn 91%"}, {"frequency_cm-1": 181, "symmetry": "B3u", "allowed_in": "infrared", "gruneisen_parameter": 1.19, "slope_cm-1_per_GPa": 1.2, "kinetic_energy_and_motion": "Mn 55%, Fe 38%"}, {"frequency_cm-1": 187, "symmetry": "Au", "allowed_in": "neither Raman nor infrared", "gruneisen_parameter": 1.35, "slope_cm-1_per_GPa": 1.4, "kinetic_energy_and_motion": "Mn 66%, Fe 26%"}, {"frequency_cm-1": 197, "symmetry": "B3u", "allowed_in": "infrared", "gruneisen_parameter": 1.85, "slope_cm-1_per_GPa": 2.0, "kinetic_energy_and_motion": "Mn 95%"}, {"frequency_cm-1": 198, "symmetry": "B3g", "allowed_in": "Raman", "gruneisen_parameter": 1.73, "slope_cm-1_per_GPa": 1.9, "kinetic_energy_and_motion": "Mn 91%"}, {"frequency_cm-1": 217, "symmetry": "B1u", "allowed_in": "infrared", "gruneisen_parameter": 2.06, "slope_cm-1_per_GPa": 2.5, "kinetic_energy_and_motion": "Fe 46%, Mn 46%"}, {"frequency_cm-1": 217, "symmetry": "B2g", "allowed_in": "Raman", "gruneisen_parameter": 1.84, "slope_cm-1_per_GPa": 2.2, "kinetic_energy_and_motion": "Mn 93%"}, {"frequency_cm-1": 220, "symmetry": "Ag", "allowed_in": "Raman", "gruneisen_parameter": 1.54, "slope_cm-1_per_GPa": 1.9, "kinetic_energy_and_motion": "Fe 60%, Mn 32%"}, {"frequency_cm-1": 220, "symmetry": "B3g", "allowed_in": "Raman", "gruneisen_parameter": 1.32, "slope_cm-1_per_GPa": 1.6, "kinetic_energy_and_motion": "Fe 63%, P 28%"}, {"frequency_cm-1": 221, "symmetry": "B2u", "allowed_in": "infrared", "gruneisen_parameter": 2.11, "slope_cm-1_per_GPa": 2.6, "kinetic_energy_and_motion": "Mn 58%, Fe 38%"}, {"frequency_cm-1": 240, "symmetry": "B1u", "allowed_in": "infrared", "gruneisen_parameter": 1.66, "slope_cm-1_per_GPa": 2.2, "kinetic_energy_and_motion": "Fe 54%, Mn 41%"}, {"frequency_cm-1": 243, "symmetry": "B1g", "allowed_in": "Raman", "gruneisen_parameter": 0.98, "slope_cm-1_per_GPa": 1.3, "kinetic_energy_and_motion": "Fe 76%, P 21%"}, {"frequency_cm-1": 252, "symmetry": "Ag", "allowed_in": "Raman", "gruneisen_parameter": 1.36, "slope_cm-1_per_GPa": 1.9, "kinetic_energy_and_motion": "Fe 58%, P 29%"}, {"frequency_cm-1": 265, "symmetry": "B2g", "allowed_in": "Raman", "gruneisen_parameter": 1.17, "slope_cm-1_per_GPa": 1.7, "kinetic_energy_and_motion": "Fe 91%"}, {"frequency_cm-1": 286, "symmetry": "B3u", "allowed_in": "infrared", "gruneisen_parameter": 1.74, "slope_cm-1_per_GPa": 2.8, "kinetic_energy_and_motion": "Fe 97%"}, {"frequency_cm-1": 309, "symmetry": "B2g", "allowed_in": "Raman", "gruneisen_parameter": 0.76, "slope_cm-1_per_GPa": 1.3, "kinetic_energy_and_motion": "Fe 88%"}, {"frequency_cm-1": 345, "symmetry": "B3u", "allowed_in": "infrared", "gruneisen_parameter": 1.01, "slope_cm-1_per_GPa": 1.9, "kinetic_energy_and_motion": "P 82%"}, {"frequency_cm-1": 346, "symmetry": "Ag", "allowed_in": "Raman", "gruneisen_parameter": 1.68, "slope_cm-1_per_GPa": 3.2, "kinetic_energy_and_motion": "P 65%, Fe 25%; stretches Fe–P"}, {"frequency_cm-1": 352, "symmetry": "B1u", "allowed_in": "infrared", "gruneisen_parameter": 1.46, "slope_cm-1_per_GPa": 2.8, "kinetic_energy_and_motion": "P 81%; stretches Fe–P"}, {"frequency_cm-1": 363, "symmetry": "B2g", "allowed_in": "Raman", "gruneisen_parameter": 1.25, "slope_cm-1_per_GPa": 2.5, "kinetic_energy_and_motion": "P 92%; stretches Fe–P"}, {"frequency_cm-1": 398, "symmetry": "Au", "allowed_in": "neither Raman nor infrared", "gruneisen_parameter": 1.51, "slope_cm-1_per_GPa": 3.3, "kinetic_energy_and_motion": "P 78%, Fe 22%; stretches Fe–P"}, {"frequency_cm-1": 412, "symmetry": "B3u", "allowed_in": "infrared", "gruneisen_parameter": 1.47, "slope_cm-1_per_GPa": 3.4, "kinetic_energy_and_motion": "P 86%; stretches Fe–P"}, {"frequency_cm-1": 416, "symmetry": "B2u", "allowed_in": "infrared", "gruneisen_parameter": 1.33, "slope_cm-1_per_GPa": 3.1, "kinetic_energy_and_motion": "P 74%, Fe 23%; stretches Fe–P"}, {"frequency_cm-1": 422, "symmetry": "B1g", "allowed_in": "Raman", "gruneisen_parameter": 1.54, "slope_cm-1_per_GPa": 3.6, "kinetic_energy_and_motion": "P 70%, Fe 24%; stretches Fe–P"}, {"frequency_cm-1": 424, "symmetry": "B3g", "allowed_in": "Raman", "gruneisen_parameter": 1.42, "slope_cm-1_per_GPa": 3.3, "kinetic_energy_and_motion": "P 69%, Fe 31%; stretches Fe–P"}, {"frequency_cm-1": 427, "symmetry": "B1u", "allowed_in": "infrared", "gruneisen_parameter": 1.6, "slope_cm-1_per_GPa": 3.8, "kinetic_energy_and_motion": "P 69%, Fe 30%; stretches Fe–P"}, {"frequency_cm-1": 427, "symmetry": "B2g", "allowed_in": "Raman", "gruneisen_parameter": 1.12, "slope_cm-1_per_GPa": 2.7, "kinetic_energy_and_motion": "P 90%; stretches Fe–P"}, {"frequency_cm-1": 435, "symmetry": "Ag", "allowed_in": "Raman", "gruneisen_parameter": 1.63, "slope_cm-1_per_GPa": 3.9, "kinetic_energy_and_motion": "P 70%, Fe 30%; stretches Fe–P"}], "bulk_modulus_GPa": 181, "percent_change_of_axes_for_1_percent_of_volume": {"a": 0.49, "b": 0.34, "c": 0.17}}, "structure": {"cell": {"a": 5.876, "b": 3.57, "c": 6.626}, "sites": [["Mn", "4c", 0.0189, 0.25, 0.1769], ["Fe", "4c", 0.1553, 0.25, 0.5627], ["P", "4c", 0.2819, 0.25, 0.8754]], "relaxed_in": "r²SCAN", "starting_structure": "a calculated one from the Materials Project"}, "ground_state": {"method": "r²SCAN", "program": "dft", "energy_above_hull_meV_per_atom": 36, "magnetic_order": "ferromagnetic"}, "notes_on_the_results": {"notes": ["If it's really a metal, free electrons largely hide the infrared lines.", "A separate calculation of its harmonic spectrum, by frozen waves, found no imaginary mode at its own wavevectors.", "The remaining notes are on the crystal's structure and ground state.", "The crystal lies 36 meV per atom above another structure of this formula, one built by analogy with a form of MnNiP, in space group P-62m."]}, "run_times": {"this_property": ["r²SCAN relaxation in a fixed cell, 6 runs (12 atoms, 600 k-points, spin-polarised): from 71 s (2 steps) to 3.5 min (4 steps) on 16 vCPUs (AMD EPYC), summing to 12 min.", "r²SCAN finite-difference Γ-point phonons with their ground state, 3 runs (12 atoms, 600 k-points, spin-polarised): 21 to 26 min each on 16 vCPUs (Intel Xeon), summing to 73 min.", "Together these used 23 vCPU-hours."]}}